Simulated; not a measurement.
{"formula": "KTaO3", "space_group": "Pm-3m", "property": "the elastic constants, and the bulk, shear and Young's moduli", "method": {"name": "small strains, starting from the crystal as relaxed in optB88-vdW", "program": "VASP 6.6.1", "run_in": "optB88-vdW", "as_run": ["VASP strained the relaxed crystal, in optB88-vdW."], "in_general": "The cell is strained slightly along each independent direction, its atoms are relaxed, and the elastic constants are read from the stresses, in the ground state's own method and magnetic order. The moduli are Hill's means for a dense polycrystal at 0 K. They say how a perfect crystal gives at first, and nothing of when it yields or breaks. Our DFT code, VASP or ABINIT gives the forces and stresses, and our own scripts fit the constants to them. Outside our DFT code they also relax the atoms, and they correct VASP's stress for its cutoff."}, "notes": ["VASP strained the relaxed crystal, in optB88-vdW."], "values": {"bulk_modulus_in_GPa": 197, "shear_modulus_in_GPa": 127, "Young's_modulus_in_GPa": 313}, "structure": {"cell": {"a": 4.012}, "sites": [["K", "1a", 0, 0, 0], ["Ta", "1b", 0.5, 0.5, 0.5], ["O", "3c", 0, 0.5, 0.5]], "relaxed_in": "optB88-vdW", "starting_structure": "a measured one from the Crystallography Open Database"}, "notes_on_the_results": {"notes": ["Elastic constants in GPa (atoms relaxed under strains of about 1%): C₁₁ = 436, C₁₂ = 77.2, C₄₄ = 100.", "A polycrystal, by Hill's mean: bulk modulus 197 GPa, shear modulus 127 GPa, Young's modulus 313 GPa, Poisson's ratio 0.24."]}, "run_times": {"this_calculation": ["The learned potential PET-OMat, finite-difference Hessian to precondition DFT's relaxation, 2 runs (5 atoms): 1 s each on 4 vCPUs (AMD EPYC).", "VASP, optB88-vdW relaxation in a fixed cell for the elastic constants, 2 runs (5 atoms, 7×7×7 k-mesh, 1 step): 42 to 64 s each on 16 vCPUs (AMD EPYC).", "Together these used 28 vCPU-minutes."]}}